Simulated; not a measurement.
{"formula": "BaSe2", "space_group": "C2/c", "property": "Seebeck coefficient against doping and temperature", "of": {"carriers": "electrons"}, "method": {"name": "Boltzmann equation at a constant relaxation time, on r²SCAN's bands with spin–orbit coupling and without rVV10", "program": "The DFT code and BoltzTraP2 26.3.1", "known_error": "In our tests on 18 doped crystals with gaps under 1 eV in r²SCAN, it missed 76 measured coefficients by 24 μV/K in the median, and nine in ten by under 100. Our checks add no k-points between the lines that a note describes, so a value can occasionally be off by several times what they show, above all where many bands cross near an edge, as in a supercell."}, "notes": ["Each mass is that of one parabolic band with as many electrons and the same conductivity or Seebeck coefficient. Those are of the electrons alone, and count the undoped crystal's own among them.", "While one sign of carrier conducts, the coefficient depends on how the relaxation time changes with energy, and not on its length. The second set of values has scattering in proportion to the density of states, which in doped crystals missed measurements by more, nearly always falling short, and sometimes had the wrong sign.", "The highest power factor is sought among the dopings of 10¹⁷ to 10²¹ per cm³ that give the coefficient the carriers' own sign, and leave the Fermi level within 0.5 eV of the gap.", "Doping only moves the Fermi level in the static crystal's bands, which is crude at 10²¹ per cm³. Phonon drag and polarons are left out, and whether the crystal can be so doped or so heated isn't calculated."], "caution": "Some of these results are doubtful; see the notes after them.", "values": {"net_doping_per_cm3": [1e+18, 1e+19, 1e+20, 1e+21], "seebeck_coefficient_microvolt_per_K": {"300 K": [-596, -408, -249, -79], "600 K": [-708, -510, -314, -115], "900 K": [-628, -536, -340, -137]}, "seebeck_coefficient_with_scattering_by_density_of_states_microvolt_per_K": {"300 K": [-396, -208, -79, -102], "600 K": [-599, -404, -234, -133], "900 K": [-634, -502, -316, -156]}, "seebeck_coefficient_by_axis_microvolt_per_K": {"best conducting": {"300 K": [-604, -415, -253, -80], "600 K": [-710, -512, -316, -116], "900 K": [-642, -538, -341, -137]}, "second": {"300 K": [-575, -389, -240, -78], "600 K": [-703, -505, -310, -114], "900 K": [-590, -533, -338, -136]}, "third": {"300 K": [-498, -310, null, null], "600 K": [null, null, null, null], "900 K": [null, null, null, null]}}, "conductivity_over_relaxation_time_1e18_per_ohm_m_s": {"300 K": [0.096, 0.95, 9.4, 90], "600 K": [0.091, 0.91, 9.1, 87], "900 K": [0.14, 0.89, 8.8, 85]}, "conductivity_over_relaxation_time_by_axis_1e18_per_ohm_m_s": {"best conducting": {"300 K": [0.22, 2.2, 22, 220], "600 K": [0.22, 2.2, 22, 210], "900 K": [0.33, 2.1, 21, 200]}, "second": {"300 K": [0.064, 0.63, 5.9, 54], "600 K": [0.056, 0.56, 5.5, 52], "900 K": [0.086, 0.53, 5.3, 50]}, "third": {"300 K": [0.0051, 0.049, null, null], "600 K": [null, null, null, null], "900 K": [null, null, null, null]}}, "undoped_seebeck_coefficient_microvolt_per_K": {"600 K": -749, "900 K": -549}, "undoped_seebeck_coefficient_with_scattering_by_density_of_states_microvolt_per_K": {"600 K": -837, "900 K": -624}, "undoped_seebeck_coefficient_by_axis_microvolt_per_K": {"best conducting": {"600 K": -793, "900 K": -584}, "second": {"600 K": -643, "900 K": -462}, "third": {"600 K": null, "900 K": null}}, "undoped_conductivity_over_relaxation_time_1e18_per_ohm_m_s": {"600 K": 0.0018, "900 K": 0.089}, "undoped_conductivity_over_relaxation_time_by_axis_1e18_per_ohm_m_s": {"best conducting": {"600 K": 0.0042, "900 K": 0.21}, "second": {"600 K": 0.0012, "900 K": 0.057}, "third": {"600 K": null, "900 K": null}}, "undoped_carriers_of_each_sign_per_cm3": {"600 K": 1.7e+16, "900 K": 8.8e+17}, "fermi_level_above_the_conduction_band_bottom_eV": {"300 K": [-0.07, -0.01, 0.06, 0.16], "600 K": [-0.25, -0.13, -0.01, 0.16], "900 K": [-0.41, -0.27, -0.08, 0.14]}, "conductivity_mass_in_electron_masses": {"300 K": [0.29, 0.3, 0.3, 0.31], "600 K": [0.31, 0.31, 0.31, 0.32], "900 K": [0.32, 0.32, 0.32, 0.33]}, "seebeck_mass_in_electron_masses": {"300 K": [2.2, 2.4, 3.1, 2.7], "600 K": [2.6, 2.6, 2.6, 2.1], "900 K": [2.2, 2.2, 2.2, 1.8]}, "highest_power_factor_over_relaxation_time_1e10_W_per_m_K2_s": {"300 K": 85, "600 K": 140, "900 K": 170}, "doping_at_that_power_factor_per_cm3": {"300 K": 4e+20, "600 K": 5e+20, "900 K": 6e+20}, "seebeck_coefficient_at_that_power_factor_microvolt_per_K": {"300 K": -152, "600 K": -177, "900 K": -182}, "gap_of_these_bands_eV": 1.0}, "structure": {"cell": {"a": 9.775, "b": 4.915, "c": 9.314, "beta": 117.87}, "sites": [["Ba", "4e", 0, 0.1279, 0.25], ["Se", "8f", 0.1567, 0.3711, 0.0271]], "relaxed_in": "r²SCAN+rVV10", "starting_structure": "a measured one from the Crystallography Open Database"}, "ground_state": {"method": "r²SCAN+rVV10", "program": "dft", "energy_above_hull_meV_per_atom": 11, "magnetic_order": "none"}, "notes_on_the_results": {"notes": ["The undoped crystal's own electrons and holes change the coefficient by 10 μV/K or more up to 10¹⁸ per cm³ at 900 K, and the second set's often at heavier doping and lower temperature too. Those values hang on the gap, and on giving electrons and holes the same relaxation time. r²SCAN usually makes a gap too narrow. HSE06 gives these bands a gap of 1.58 eV.", "The bands have a gap of 1.00 eV, against a gap of 1.04 eV without spin–orbit coupling.", "Within 0.3 eV of their bottom, the conduction bands have minima at the zone-boundary point k = (1, 0, 0) (one valley), at the zone-boundary point k = (0.5, 0.5, −0.5) (2 valleys, 0.08 eV higher) and at the zone-boundary point k = (1, 0, −0.5) (one valley, 0.16 eV higher). Here k is in the reciprocal axes of the conventional cell. Valleys with a barrier of under 15 meV between them count as one. Where two bands cross, the interpolation can make the crossing look like a valley.", "The sums count the calculated bands' states within 1.2 eV of the band edges, with BoltzTraP2's limit on the Fermi function's argument (fd._FD_XMAX) set to 60. For the second set, our script finds the mean squared velocity at each energy in bins of 0.005 meV, on up to eight randomly shifted k-meshes.", "BoltzTraP2 interpolated the bands from 5,290 k-points that symmetry leaves distinct, and misses further points near the edges by about 1 meV. The crystal's lattice planes lie up to 8.2 Å apart, so each k-point near a band edge was put on a line of 16 across the zone, at right angles to those planes. As a check, the sums were repeated with lines of half as many, and with a Fourier series that is smoother from one line to the next, each time with other random shifts. That changes the given tables of Seebeck coefficients and conductivities by 5% or less, with a coefficient's size taken as at least 86 μV/K and at most 500. Any that it changes by over 5%, or doesn't give, is null, as is an axis's coefficient wherever its conductivity is. So is any mass or power factor that rests on one, or itself changes by over 10%, or whose best doping isn't settled.", "The undoped values hang on the gap, and the coefficient above all on the assumption that electrons and holes have the same relaxation time. At 600 K they hold only for a perfect crystal, since a real one's defects can outnumber so few carriers. At 300 K so few carriers cross the gap that they aren't given.", "The values without an axis are for grains of all orientations side by side. In so low a symmetry the axes are the conductivity's principal ones, which are found anew at each doping and temperature. It can conduct under 5% as well along the third as it does at best, so the coefficient there is of little use, and a few carriers of the other sign can set it.", "The remaining notes are on the crystal's structure and ground state.", "At its size, the gap in r²SCAN+rVV10 is typically 20 to 40% too narrow, by our tests, and can be under half the real one."]}, "run_times": {"this_property": ["r²SCAN single point, 2 runs (6 atoms): 7 s (60 k-points) and 14 s (240 k-points) on 4 vCPUs (AMD EPYC).", "r²SCAN single point with band energies, 4 runs (6 atoms, 60 k-points): from 6 s (bands at 15 k-points) to 15 s (bands at 103 k-points) on 4 vCPUs (AMD EPYC), summing to 40 s.", "r²SCAN+SOC single point with band energies, 4 runs (6 atoms, 60 k-points): from 13 s (bands at 69 k-points) to 42 s (bands at 271 k-points) on 16 vCPUs (AMD EPYC), summing to 1.8 min.", "r²SCAN+SOC single point with band energies, 19 runs (6 atoms, 60 k-points): from 97 s to 8.2 min (both of those: bands at 245 k-points) on 4 vCPUs (Intel Xeon), summing to 86 min.", "BoltzTraP2, band interpolation and Boltzmann transport, 3 runs (6 atoms, 6 bands): from 3.6 min (2,650 irreducible k-points) to 9.2 min (5,290 irreducible k-points) on 16 vCPUs (AMD EPYC), summing to 19 min.", "BoltzTraP2, band interpolation and search for valleys (6 atoms, 6 bands, 632 irreducible k-points): 22 s on 4 vCPUs (AMD EPYC).", "Together these used 11 vCPU-hours."]}}